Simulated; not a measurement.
{"formula": "C12H18N4NiO3", "space_group": "P-1", "property": "spin–orbit splittings at the band edges", "method": {"name": "r²SCAN with spin–orbit coupling", "program": "dft", "known_error": "In our tests on 11 semiconductors with no atom heavier than tellurium, r²SCAN's split-off energies were typically 5% under the measured ones (in Carrier and Wei, arXiv:cond-mat/0403409), while its gaps are usually too narrow, and its spin splittings have had only one test against measurement (Sakano et al., arXiv:1205.3005)."}, "notes": ["The bands, and so the gap, were made self-consistent with spin–orbit coupling, with no atom moved.", "The crystal has an inversion, which with time reversal keeps every level twofold, so no band's spins are split.", "Coordinates of k are in the reciprocal axes of the conventional cell."], "caution": "The crystal's structure or ground state is in some doubt; see the notes after the results.", "structure": {"cell": {"a": 7.824, "b": 9.673, "c": 9.629, "alpha": 112.76, "beta": 102.94, "gamma": 104.8}, "sites": [["N", "2i", 0.1612, 0.0197, 0.362], ["N", "2i", 0.2045, 0.7273, 0.1354], ["N", "2i", 0.2911, 0.9422, 0.5691], ["N", "2i", 0.3223, 0.6994, 0.3809], ["H", "2i", 0.0611, 0.0183, 0.8334], ["H", "2i", 0.0502, 0.753, 0.6826], ["H", "2i", 0.0064, 0.7476, 0.9645], ["H", "2i", 0.0252, 0.5166, 0.7665], ["H", "2i", 0.0597, 0.2845, 0.5855], ["H", "2i", 0.1848, 0.3313, 0.3312], ["H", "2i", 0.168, 0.071, 0.1699], ["H", "2i", 0.1868, 0.3917, 0.8911], ["H", "2i", 0.2463, 0.8641, 0.014], ["H", "2i", 0.2512, 0.6443, 0.7951], ["H", "2i", 0.2301, 0.6189, 0.534], ["H", "2i", 0.2933, 0.3822, 0.6041], ["H", "2i", 0.3503, 0.8833, 0.7613], ["H", "2i", 0.3798, 0.2735, 0.1235], ["H", "2i", 0.377, 0.1599, 0.9598], ["H", "2i", 0.4054, 0.5421, 0.9464], ["H", "2i", 0.4747, 0.669, 0.5723], ["H", "2i", 0.4556, 0.0465, 0.2888], ["Ni", "2i", 0.2336, 0.8464, 0.351], ["C", "2i", 0.0895, 0.2416, 0.3496], ["C", "2i", 0.0824, 0.0705, 0.2454], ["C", "2i", 0.1494, 0.7464, 0.9898], ["C", "2i", 0.1637, 0.2736, 0.5262], ["C", "2i", 0.165, 0.6023, 0.856], ["C", "2i", 0.2017, 0.1268, 0.5084], ["C", "2i", 0.2606, 0.5229, 0.9441], ["C", "2i", 0.2647, 0.6107, 0.11], ["C", "2i", 0.2846, 0.0883, 0.6374], ["C", "2i", 0.3313, 0.5849, 0.2531], ["C", "2i", 0.3568, 0.7053, 0.5389], ["C", "2i", 0.3928, 0.8784, 0.6594], ["O", "2i", 0.3389, 0.1851, 0.7838], ["O", "2i", 0.3842, 0.1675, 0.0652], ["O", "2i", 0.383, 0.4718, 0.2473]], "relaxed_in": "r²SCAN+rVV10", "starting_structure": "a measured one from the Crystallography Open Database"}, "values": {"r²SCAN_gap_without_the_coupling_eV": 1.8, "r²SCAN_gap_with_the_coupling_eV": 1.79, "valence_top_at": "near k = (0.33, 0, 0.33)", "conduction_bottom_at": "near k = (0.46, 0.25, −0.25)", "valence_spin_splitting_meV": 0, "valence_spin_splitting_coefficient_α_eV_Å": 0, "conduction_spin_splitting_meV": 0, "conduction_spin_splitting_coefficient_α_eV_Å": 0}, "ground_state": {"method": "r²SCAN+rVV10", "program": "dft", "energy_above_hull_meV_per_atom": 150, "magnetic_order": "none"}, "notes_on_the_results": {"notes": ["Without the coupling, neither edge is a threefold level that lies clear of the other bands, so no split-off energy is given.", "The remaining notes are on the crystal's structure and ground state.", "Its volume ends 9% smaller and its cell's a ends 7% shorter than in the measured structure from which it began. The calculation leaves out thermal and zero-point expansion.", "In our tests on crystals of molecules, so narrow a gap in r²SCAN+rVV10 was typically 40 to 50% narrower than HSE06's."]}, "run_times": {"this_property": ["r²SCAN single point, 2 runs (76 atoms): 10 s (3×3×3 k-mesh) and 16 s (80 k-points) on 16 vCPUs (AMD EPYC).", "r²SCAN single point with band energies, 2 runs (76 atoms, 3×3×3 k-mesh): 23 s (bands at 40 k-points) and 51 s (bands at 108 k-points) on 16 vCPUs (Intel Xeon).", "r²SCAN+SOC single point with band energies (76 atoms, 3×3×3 k-mesh, with a search for the band edges over many further k-points): 86 s on 16 vCPUs (AMD EPYC).", "Together these used 50 vCPU-minutes."]}}